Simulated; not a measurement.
{"formula": "Cr3MnIr12", "space_group": "P4/mmm", "property": "Bader charges", "method": {"name": "r²SCAN, with Bader's analysis of the density", "program": "our DFT code", "known_error": "In our tests on over 100 crystals, our DFT code's and VASP's mean charges of an element differed by 0.01 e in the median, and by about 0.3 e at most, in perchlorates, where our DFT code's match a calculation with all the electrons."}, "notes": ["A Bader charge is not an oxidation state: in a salt it's usually smaller, and in an alloy it also counts how the atoms share the space.", "Our own script averages the atoms' charges, and gives any maximum of the density on a bond between two like atoms of a non-metal or metalloid to those atoms.", "Electrons between the atoms, as in an electride, count as an atom's unless the density has a maximum there.", "The values leave out spin–orbit coupling.", "The remaining notes are on the crystal's structure and ground state.", "r²SCAN puts the magnetic metals Cr, Fe and Co too low in energy beside many of their compounds, so one that has been made can seem unstable, most of all where that element is among its competing phases.", "r²SCAN can give a metal moments that are too large, or that the real one lacks, and can choose the wrong order."], "values": {"mean_charges_e": {"Cr": 1.14, "Mn": 1.01, "Ir": -0.37}, "mean_basin_volumes_Å3": {"Cr": 8.7, "Mn": 9.1, "Ir": 15.5}}, "structure": {"cell": {"a": 3.806, "c": 15.241}, "sites": [["Cr", "1a", 0, 0, 0], ["Cr", "2g", 0, 0, 0.2516], ["Mn", "1b", 0, 0, 0.5], ["Ir", "1c", 0.5, 0.5, 0], ["Ir", "1d", 0.5, 0.5, 0.5], ["Ir", "2h", 0.5, 0.5, 0.249], ["Ir", "4i", 0, 0.5, 0.1245], ["Ir", "4i", 0, 0.5, 0.3728]], "relaxed_in": "r²SCAN", "starting_structure": "a calculated one from the Alexandria database"}, "ground_state": {"method": "r²SCAN", "program": "our DFT code", "energy_above_hull_meV_per_atom": 1, "magnetic_order": "ferromagnetic"}, "run_times": {"this_property": ["Our DFT code, r²SCAN single point with Bader charges (16 atoms, 972 k-points, spin-polarised): 2.5 min on 16 vCPUs (Intel Xeon)."]}}